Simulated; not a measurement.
{"formula": "LaYb3S6", "space_group": "P2_1/m", "property": "band gap", "method": {"name": "HSE06, without phonons or spin–orbit coupling", "program": "dft", "known_error": "In our tests HSE06 gave no result for about one crystal in 500."}, "notes": ["The remaining notes are on the crystal's structure and ground state.", "r²SCAN binds trivalent Yb too weakly, by about 0.6 eV for each Yb atom beyond its usual error, and divalent YbCl₂ by 0.4, in our tests against measurement. It also puts Yb's filled 4f levels too high, which narrows the gap of a compound of divalent Yb or closes it.", "r²SCAN+rVV10 can give a metal moments that are too large, or that the real one lacks, and can choose the wrong order."], "caution": "The crystal's structure or ground state is in some doubt; see the notes after the results.", "values": {"band_gap_eV": null}, "structure": {"cell": {"a": 11.234, "b": 3.984, "c": 10.858, "beta": 108.52}, "sites": [["La", "2e", 0.1991, 0.25, 0.0549], ["Yb", "2e", 0.0005, 0.25, 0.6836], ["Yb", "2e", 0.3345, 0.25, 0.4503], ["Yb", "2e", 0.5866, 0.25, 0.1615], ["S", "2e", 0.1075, 0.25, 0.4759], ["S", "2e", 0.2531, 0.25, 0.8009], ["S", "2e", 0.5515, 0.25, 0.3909], ["S", "2e", 0.5928, 0.25, 0.9173], ["S", "2e", 0.768, 0.25, 0.7266], ["S", "2e", 0.9609, 0.25, 0.1194]], "relaxed_in": "r²SCAN+rVV10", "starting_structure": "a calculated one from the Materials Project"}, "ground_state": {"method": "r²SCAN+rVV10", "program": "dft", "energy_above_hull_meV_per_atom": 56, "band_gap_eV": 0.0, "band_gap_with_spin_orbit_eV": 0.0, "magnetic_order": "antiferromagnetic"}, "notes_on_the_results": {"notes": ["HSE06 gave no result. The electrons did not reach self-consistency.", "The remaining notes are on the crystal's structure and ground state.", "The crystal's relaxation moved far from the starting structure.", "With an open 4f shell on Yb, the crystal may really have a gap: in our tests r²SCAN left none in NaYbS₂, to which HSE06 gave 2.2 eV."]}, "run_times": {"this_property": ["HSE06 single point with band energies, with its SCF unconverged, 2 runs (40 atoms, 6 k-points, bands at 14 k-points, spin-polarised): 4.2 to 8.2 min each on 32 vCPUs (AMD EPYC)."]}}